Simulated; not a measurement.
{"formula": "Ba2Zn4SnGe3", "space_group": "P-4m2", "property": "optical response and colour of a metal", "method": {"name": "r²SCAN", "program": "dft", "known_error": "In our tests on 21 metals, its reflectance near 633 nm missed the measured one by 4 percentage points in the median, but by 19 to 28 in copper, TiN and AuAl₂, and in an earlier test by 38 in VN."}, "notes": ["The spectrum is that of independent particles, without local fields or spin–orbit coupling. The free electrons' damping isn't calculated, but taken as 0.1 eV. The transitions between bands are smeared by 0.1 eV, and their lifetimes, which would smooth peaks and dips, are left out.", "A reflectance is a flat surface's at normal incidence, and the colour is that of its mirror reflection in daylight. They and ε are means over polarisations. The film is free-standing and has that mean ε, and the sunlight is AM1.5G. The sphere is far smaller than the wavelength, and a value for a range is a mean over photon energy.", "The lowest plasmon is taken as the first energy at which ε₁ rises through zero with an ε₂ under 2, or under 5 if that zero is sharp. The strongest peak of energy loss can lie far higher. Over 8 eV ε₁ often grazes zero, so the plasmon can be many eV wide, and another zero could have counted. Its energy hasn't been tested against measurement."], "structure": {"cell": {"a": 4.559, "c": 10.835}, "sites": [["Ba", "2g", 0, 0.5, 0.2378], ["Zn", "1a", 0, 0, 0], ["Zn", "1b", 0.5, 0.5, 0], ["Zn", "2g", 0, 0.5, 0.6407], ["Sn", "1c", 0.5, 0.5, 0.5], ["Ge", "1d", 0, 0, 0.5], ["Ge", "2g", 0, 0.5, 0.8749]], "relaxed_in": "r²SCAN", "starting_structure": "a calculated one from the Alexandria database"}, "values": {"unscreened_plasma_energy_of_free_electrons_eV": 4.6, "least_unscreened_plasma_energy_over_polarisations_eV": 1.27, "polarisation_of_plasmon_and_onset": "across c", "lowest_plasmon_eV": 12.15, "interband_onset_eV": null, "reflectance_percent": {"450 nm": 56, "550 nm": 51, "633 nm": 48, "650 nm": 48}, "permittivity_at_633_nm": {"ε1": 9.0, "ε2": 20}, "interband_ε2": {"0.5 eV": 54, "0.75 eV": 23, "1 eV": 13, "1.25 eV": 8.3, "1.5 eV": 9.8, "2 eV": 20, "3 eV": 20, "5 eV": 6.6}, "colour_CIELAB": {"L*": 77, "a*": 0, "b*": -5, "C*": 5}, "sunlight_absorbed_by_an_opaque_piece_percent": 44, "daylight_through_a_10_nm_film_percent": 20, "width_of_hyperbolic_range_eV": 0.43, "absorption_of_a_small_sphere_in_water_um2_per_um3": {"400 to 700 nm": 11, "700 to 1350 nm": 6.7}, "mean_interband_ε2_from_800_to_2500_nm": 18}, "ground_state": {"method": "r²SCAN", "program": "dft", "energy_above_hull_meV_per_atom": 10, "magnetic_order": "none"}, "notes_on_the_results": {"notes": ["The free electrons' plasma energy is 4.60 eV (5.6 across c and 1.3 along c). The plasmon is given for light polarised across c, where the crystal conducts best. That polarisation's ε₁ first rises through zero at 1.51 eV, but with an ε₂ of 10 that is too damped to count as a plasmon. The lowest zero that is sharp, or has little loss, is the plasmon at 12.15 eV.", "Up to 8 eV, the mean ε₂ of the transitions between bands has a local peak of 24 at 2.6 eV. For light polarised across c, the ε₂ of the transitions between bands is already over 1 at 0.3 eV, the lowest energy that is looked at, so no onset is given. A clear window, in which it stays under 1 just above the plasmon, is looked for only where the plasmon lies under 5 eV.", "At 633 nm, by axis, ε is 5.9 + 15i across c and 15 + 30i along c. Depending on the polarisation, it reflects 45% across c and 56% along c, a contrast of 11 points.", "Between 0.5 and 5 eV, a small sphere of it in water absorbs with its most prominent peak at 1.42 eV, where its cross-section for each volume is 11 μm² per μm³ and ε is −3.4 + 9.5i for the polarisation that absorbs most. By 5 eV that cross-section has risen further, to 78. The sphere's plasmon needs ε₁ near −3.5 and a small ε₂.", "From 0.85 eV to 1.28 eV the crystal is hyperbolic: ε₁ is negative for one polarisation and positive for another, and in both larger in size than ε₂. The loss matters least at 1.13 eV, where ε is −19 + 11i across c and 17 + 9.9i along c. Its lower end is set by the positive ε₁, and just beyond it ε is 14 + 14i along c. Its upper end is set by the negative ε₁, and just beyond it ε is −9.3 + 9.5i across c."]}, "run_times": {"this_property": ["r²SCAN single point with independent-particle optics (10 atoms, 256 k-points, 128-point k-mesh for the optics, 137 bands, k·p interpolation between the k-points): 99 s on 4 vCPUs (AMD EPYC)."]}}